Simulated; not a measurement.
{"formula": "Sr2La2MgTi3O12", "space_group": "P1", "property": "dielectric response", "method": {"name": "r²SCAN perturbation theory, at 0 K", "program": "dft", "known_error": "In our tests against measurements, in r²SCAN, electronic permittivities over 5, in transition metals' compounds, were typically 16% too high (12 crystals), and static ones over 40 were from 6 to 130% too high, the largest worst (8, mostly measured at room temperature)."}, "notes": ["The indices and the reflectance, at normal incidence, hold well below the gap and above the vibrations, and the polarisability is by Clausius and Mossotti's relation. A single permittivity is a mean over directions, and the single index and the reflectance follow from the mean electronic permittivity. The principal indices are listed lowest first, and the birefringence is their spread.", "Tensors have x along a and y in the plane of a and b, and a Born tensor is that of the atom at its site's listed position, with a row for each direction of the field. An element's sites are numbered in the structure's order.", "The listed frequencies are harmonic, at Γ and transverse, with each degenerate set given once. Stability away from Γ wasn't calculated.", "The static permittivity is for a cell that keeps its shape, so it leaves out any part from a piezoelectric strain.", "The remaining notes are on the crystal's structure and ground state.", "The gap in r²SCAN is typically 20 to 30% too narrow, by our tests."], "structure": {"cell": {"a": 5.549, "b": 5.56, "c": 7.825, "alpha": 89.96, "beta": 89.98, "gamma": 90}, "sites": [["Sr", "1a", 0, 0, 0], ["Sr", "1a", 0.4732, 0.4988, 0.4889], ["La", "1a", 0.5013, 0.4953, 0.007], ["La", "1a", 0.9615, 0.988, 0.4812], ["Mg", "1a", 0.4858, 0.9971, 0.2435], ["Ti", "1a", 0.4775, 0.9972, 0.7426], ["Ti", "1a", 0.9812, 0.4954, 0.7452], ["Ti", "1a", 0.9892, 0.4964, 0.2441], ["O", "1a", 0.2049, 0.7661, 0.2789], ["O", "1a", 0.217, 0.7706, 0.7076], ["O", "1a", 0.2588, 0.2819, 0.2138], ["O", "1a", 0.2625, 0.2714, 0.7755], ["O", "1a", 0.4832, 0.9278, 0.9831], ["O", "1a", 0.5094, 0.0486, 0.5049], ["O", "1a", 0.7313, 0.7333, 0.7146], ["O", "1a", 0.7273, 0.7217, 0.2697], ["O", "1a", 0.7557, 0.2409, 0.7787], ["O", "1a", 0.7638, 0.2391, 0.2147], ["O", "1a", 0.9906, 0.5508, 0.9903], ["O", "1a", 0.9925, 0.4306, 0.4983]], "relaxed_in": "r²SCAN", "starting_structure": "a calculated one from the Materials Project"}, "values": {"static_permittivity": 111, "electronic_permittivity": 5.11, "ionic_permittivity": 106, "refractive_index": 2.26, "principal_refractive_indices": [2.243, 2.264, 2.275], "birefringence": 0.032, "reflectance_below_the_gap": 0.149, "electronic_polarisability_Å3_per_formula_unit": 33.3, "static_permittivity_tensor": [[98.0, -8.4, 0.9], [-8.4, 104, -1], [0.9, -1, 132]], "electronic_permittivity_tensor": [[5.07, -0.02, -0.05], [-0.02, 5.16, 0.01], [-0.05, 0.01, 5.11]], "born_charges_e": [{"site": "Sr1", "mean": 2.51, "tensor": [[2.23, -0.02, -0.08], [-0.13, 2.85, 0.06], [-0.04, 0.06, 2.45]]}, {"site": "Sr2", "mean": 2.51, "tensor": [[2.72, 0.05, 0.06], [0, 2.32, -0.05], [0.01, -0.11, 2.49]]}, {"site": "La1", "mean": 4.33, "tensor": [[4.67, 0.22, -0.15], [0.15, 4.03, 0.01], [-0.04, -0.43, 4.29]]}, {"site": "La2", "mean": 4.33, "tensor": [[3.84, -0.22, 0.01], [-0.28, 4.87, 0.2], [-0.29, 0.25, 4.29]]}, {"site": "Mg", "mean": 2.53, "tensor": [[2.5, -0.04, 0.01], [0.07, 2.52, -0.17], [0.04, 0.09, 2.57]]}, {"site": "Ti1", "mean": 5.99, "tensor": [[6.21, -0.06, -0.28], [0.17, 6.52, 0.07], [-0.09, -0.09, 5.23]]}, {"site": "Ti2", "mean": 6.45, "tensor": [[6.35, 0.1, -0.03], [-0.25, 6.53, -0.3], [0.04, 0.24, 6.45]]}, {"site": "Ti3", "mean": 5.51, "tensor": [[5.14, -0.2, -0.01], [0.13, 5.12, 0.15], [-0.07, 0.24, 6.28]]}, {"site": "O1", "mean": -2.69, "tensor": [[-2.54, -0.46, 0.09], [-0.41, -3.0, -0.41], [0.13, -0.55, -2.52]]}, {"site": "O2", "mean": -3.0, "tensor": [[-3.65, -1.53, -0.26], [-1.45, -3.52, 0.04], [-0.25, 0.1, -1.83]]}, {"site": "O3", "mean": -2.74, "tensor": [[-3.21, 0.48, 0.59], [0.47, -2.49, 0.09], [0.51, 0.06, -2.52]]}, {"site": "O4", "mean": -3.04, "tensor": [[-3.58, 1.52, -0.13], [1.49, -3.69, -0.26], [-0.15, -0.26, -1.85]]}, {"site": "O5", "mean": -2.75, "tensor": [[-1.99, 0.09, -0.01], [0.06, -2.92, 0.47], [-0.03, 0.62, -3.34]]}, {"site": "O6", "mean": -2.71, "tensor": [[-2.6, 0.08, 0.33], [0.04, -2.14, 0.31], [0.37, 0.28, -3.41]]}, {"site": "O7", "mean": -2.96, "tensor": [[-3.49, 1.48, 0.08], [1.5, -3.54, 0.24], [0.06, 0.25, -1.86]]}, {"site": "O8", "mean": -2.67, "tensor": [[-2.83, 0.52, -0.07], [0.49, -2.63, -0.36], [-0.07, -0.48, -2.53]]}, {"site": "O9", "mean": -2.96, "tensor": [[-3.43, -1.43, 0.22], [-1.45, -3.62, -0.07], [0.15, -0.12, -1.84]]}, {"site": "O10", "mean": -2.69, "tensor": [[-2.65, -0.5, -0.38], [-0.53, -2.96, 0.15], [-0.32, 0.08, -2.47]]}, {"site": "O11", "mean": -2.95, "tensor": [[-2.04, -0.02, -0.05], [-0.02, -1.8, -0.13], [-0.02, -0.09, -5.02]]}, {"site": "O12", "mean": -3.0, "tensor": [[-1.65, -0.04, 0.06], [-0.05, -2.46, -0.05], [0.06, -0.14, -4.88]]}], "infrared_active_frequencies_cm-1": [57, 86, 89, 93, 97, 100, 103, 112, 124, 128, 131, 138, 146, 154, 159, 167, 175, 182, 204, 210, 234, 241, 255, 262, 277, 289, 294, 312, 317, 326, 327, 336, 347, 359, 363, 393, 395, 405, 430, 438, 445, 453, 454, 489, 497, 500, 504, 515, 520, 523, 530, 572, 588, 616, 691, 742, 783], "permittivity_that_each_adds": [1.21, 12.5, 2.12, 2.8, 10.0, 11.1, 18.9, 14.8, 4.88, 5.14, 6.07, 1.35, 3.21, 1.0, 0.51, 0.5, 2.41, 0.57, 0.3, 0.98, 0.12, 0.3, 0.14, 0.25, 0.95, 0.2, 0.44, 0.02, 0.38, 0.09, 0.24, 0.21, 0.83, 0.47, 0.0, 0.04, 0.04, 0.01, 0.01, 0.0, 0.02, 0.01, 0.01, 0.01, 0.04, 0.1, 0.05, 0.01, 0.06, 0.02, 0.01, 0.22, 0.2, 0.17, 0.0, 0.0, 0.0], "other_optical_frequencies_cm-1": [], "highest_polar_longitudinal_frequency_cm-1": 784}, "ground_state": {"method": "r²SCAN", "program": "dft", "energy_above_hull_meV_per_atom": 16, "magnetic_order": "none"}, "notes_on_the_results": {"notes": ["Of the 106 that the ions add to the mean permittivity, 18.9 comes from the vibration at 103 cm⁻¹ (kinetic energy 32% La, 30% Ti and 28% O), 14.8 from that at 112 cm⁻¹ (39% Sr, 31% O and 23% Ti) and 12.5 from that at 86 cm⁻¹ (76% O and 12% La). The lowest vibration that adds 0.1 or more is at 57 cm⁻¹ (52% La, 37% O and 10% Sr), and adds 1.21. The polar vibrations' mean frequency, weighted by what each adds and taken over inverse squares, is 107 cm⁻¹.", "The lowest optical vibration's kinetic energy is 52% La, 37% O and 10% Sr, and the highest one's 100% O."]}, "run_times": {"this_property": ["r²SCAN DFPT Γ-point phonons, permittivity and Born charges with their ground state (20 atoms, 64 k-points, further k-points of its own for the field's response): 3.8 min on 16 vCPUs (Intel Xeon).", "r²SCAN DFPT Γ-point phonons with their ground state (20 atoms, 240 k-points): 24 min on 16 vCPUs (Intel Xeon).", "Together these used 7.4 vCPU-hours."]}}